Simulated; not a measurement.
{"formula": "LaAu5Ga2", "space_group": "Immm", "property": "orbital make-up of the electronic states", "method": {"name": "r²SCAN, with Löwdin's projections of the states", "program": "our DFT code", "known_error": "In our tests on 61 crystals, our DFT code and VASP agreed within 0.05 eV on a centre and 1 point on a share nine times in ten, but another choice of orbitals often changes a share by 10 to 60% of itself, and typically moves a centre by 0.1 eV, or by 0.3 for an early metal's d and 0.7 for a metal's p."}, "notes": ["Our DFT code projects the states on free atoms' orbitals, made orthogonal by Löwdin's method, and our own script averages over energy, so counts and shares are approximate.", "A shell's centre is the mean energy of the middle 80% of its filled states, over all its element's atoms, and its marks are the means around their 10% and 90% points. Its count includes its share of the bonds, so a formally empty shell has one too.", "Energies are from the Fermi level, and states are counted down to −12 eV, or −17 for La 5d, Ga 4s and Ga 4p. A shell may have gaps between its marks, so its centre is a mean and needn't be a level. Weight in a distant band can pull a mark far out, and the centre too.", "Densities of states are of both spins, and are converged to about 5%, except beside narrow peaks and in dips. Those at the Fermi level are averaged over about 0.1 eV, so beside a steep edge they take in its tail.", "The rest of the states lies in shells that aren't named, such as most elements' outer s, or in no orbital, as between the atoms. Most metals' empty p shells aren't projected on, so their neighbours' counts and shares take in part of that weight.", "The d shell of La is wide enough to take in part of the neighbours' states, so its weight in the filled states and at the Fermi level can be too high.", "The f shell of La is empty in the free atom, so its count is mixed in from other states, and its weight in the filled states and at the Fermi level depends much on the projection.", "These states are calculated without spin–orbit coupling, which would split Au 5d."], "values": {"filled_shells": {"La 5d": {"electrons_per_atom": 2.0, "centre_eV": -2.79, "lower_mark_eV": -6.7, "upper_mark_eV": -0.4}, "La 4f": {"electrons_per_atom": 0.2, "centre_eV": -2.04, "lower_mark_eV": -5.4, "upper_mark_eV": -0.2}, "Au 5d": {"electrons_per_atom": 9.6, "centre_eV": -4.73, "lower_mark_eV": -6.3, "upper_mark_eV": -3.1}, "Ga 4s": {"electrons_per_atom": 1.3, "centre_eV": -6.88, "lower_mark_eV": -9.3, "upper_mark_eV": -1.7}, "Ga 4p": {"electrons_per_atom": 2.5, "centre_eV": -3.49, "lower_mark_eV": -6.9, "upper_mark_eV": -0.5}}, "states_at_the_fermi_level_per_eV_per_atom": 0.35, "mean_states_per_eV_per_atom_in_ranges_from_the_fermi_level": {"−1.5 to 0 eV": 0.43, "−0.3 to 0 eV": 0.35, "0 to 0.3 eV": 0.37, "0 to 1.5 eV": 0.42}, "shares_at_the_fermi_level_percent": {"Ga 4p": 33, "La 5d": 20, "Au 5d": 16, "Ga 4s": 5, "La 4f": 4, "the rest": 22}, "states_at_the_fermi_level_per_eV_per_atom_of_its_element": {"La 5d": 0.56, "La 4f": 0.11, "Au 5d": 0.087, "Ga 4s": 0.073, "Ga 4p": 0.46}}, "structure": {"cell": {"a": 4.221, "b": 7.225, "c": 10.534}, "sites": [["La", "2a", 0, 0, 0], ["Au", "2d", 0.5, 0, 0.5], ["Au", "8l", 0, 0.1998, 0.3627], ["Ga", "4j", 0.5, 0, 0.2545]], "relaxed_in": "r²SCAN", "starting_structure": "a calculated one from the Alexandria database"}, "ground_state": {"method": "r²SCAN", "program": "our DFT code", "energy_above_hull_meV_per_atom": 28, "magnetic_order": "none"}, "notes_on_the_results": {"notes": ["Within 1.5 eV of the Fermi level the density of states, per eV and atom and averaged over about 0.1 eV, is highest (0.58) at the upper end of that range. Within 1.5 eV of the Fermi level it is lowest (0.35) at −0.05 eV."]}, "run_times": {"this_property": ["Our DFT code, r²SCAN single point with density of states (8 atoms, 10×10×10 k-mesh, 18×18×18 k-mesh for the density of states): 61 s on 16 vCPUs (AMD EPYC)."]}}